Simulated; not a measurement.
{"formula": "MoPt2Zn", "space_group": "P4/mmm", "property": "Bader charges", "method": {"name": "r²SCAN, with Bader's analysis of the density", "program": "our DFT code", "known_error": "In our tests on over 100 crystals, our DFT code's and VASP's mean charges of an element differed by 0.01 e in the median, and by about 0.3 e at most, in perchlorates, where our DFT code's match a calculation with all the electrons."}, "notes": ["A Bader charge is not an oxidation state: in a salt it's usually smaller, and in an alloy it also counts how the atoms share the space.", "Our own script averages the atoms' charges, and gives any maximum of the density on a bond between two like atoms of a non-metal or metalloid to those atoms.", "Electrons between the atoms, as in an electride, count as an atom's unless the density has a maximum there.", "The values leave out spin–orbit coupling."], "caution": "The crystal's structure or ground state is in some doubt; see the notes after the results.", "structure": {"cell": {"a": 2.773, "c": 7.641}, "sites": [["Mo", "1a", 0, 0, 0], ["Pt", "2h", 0.5, 0.5, 0.2556], ["Zn", "1b", 0, 0, 0.5]], "relaxed_in": "r²SCAN", "starting_structure": "a calculated one from the Alexandria database"}, "values": {"mean_charges_e": {"Mo": 0.92, "Pt": -0.74, "Zn": 0.57}, "mean_basin_volumes_Å3": {"Mo": 12.9, "Pt": 17.6, "Zn": 10.6}}, "ground_state": {"method": "r²SCAN", "program": "our DFT code", "energy_above_hull_meV_per_atom": 24, "magnetic_order": "antiferromagnetic", "kind_of_order_is_decided_in_this_method": false}, "notes_on_the_results": {"notes": ["The remaining notes are on the crystal's structure and ground state.", "The magnetic order is undecided, since the lowest states are too close to rank with confidence. Only some starts reach its moments, and DFT often gives such a metal moments that the real one lacks, so this one's may not be real."]}, "run_times": {"this_property": ["Our DFT code, r²SCAN single point with Bader charges (8 atoms, 1,728 k-points, spin-polarised): 28 s on 16 vCPUs (AMD EPYC)."]}}